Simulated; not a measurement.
{"property": "hyperfine couplings of a paramagnetic defect, as ESR and ENDOR would see them", "host": "crystalline InGaZnO₄, with Ga and Zn ordered in rows", "formula": "InGaZnO4", "defect": "Li on a site of Zn", "symbol": "Li_Zn", "charge": 0, "spin_S": "1/2", "method": "Every coupling is calculated by DFT, and not measured, in the plane-wave PAW program VASP 6.6.1 (a patched build), with the tensors as in Szász, Hornos, Marsman and Gali (Phys. Rev. B 88, 075202). Each is under its method's name: the screened hybrid HSE06; DD-PBE0, an unscreened hybrid with a share of 1/ε∞ = 0.247 of exact exchange (with ε∞ from r²SCAN in our DFT code); the meta-GGA r²SCAN; or the GGA PBEsol. With less exact exchange a trapped carrier tends to spread further. The cell has 168 sites, on r²SCAN's lattice from our DFT code, with the Γ point alone, a cutoff of 435 eV and the PAW files Ga_d_GW, In_d, Li_sv_GW, O and Zn_GW. The starting structure and the spin came from an earlier search over sites, shapes and spins, in r²SCAN and HSE06 in our DFT code. HSE06 relaxed it at that spin, aiming at forces under 0.05 eV/Å. Each method was then made self-consistent at that one structure and spin, from HSE06's orbitals. The contact term includes VASP's perturbative term for the core's polarisation at O, which VASP finds with a GGA's potential in every method. It leaves out the frozen core's polarisation at Ga, In and Zn. The calculation is scalar-relativistic, with no spin–orbit coupling, and so has no g shift and no orbital term. It has no vibrations either. Nuclear spins, moments and abundances are from EasySpin's table, after Stone (IAEA INDC(NDS)-0658 and 0650). For Zn the quadrupole moment is from Stone's later table (INDC(NDS)-0833).", "lab_check": "For nuclei other than transition-metal guests' own, the method passed its check against 73 measured couplings of 45 centres: HSE06's median error in a coupling's size was 7%, with 65 within 30%. DD-PBE0's was 7%, r²SCAN's 10% and PBEsol's 19%. HSE06's median error in 16 measured quadrupole couplings' sizes was 8%, and 58 of 71 centres had the point group of their source's model. Signs weren't checked, and many of the measured values were read from abstracts or from others' tables. Another 8 measured centres have no finished calculation.", "known_error": "In tests in HSE06 on a few centres, the largest coupling of the atom with the most spin changed by up to 7% in a cell twice as large (5 centres, in SiC, AlN, Si₃N₄ and HfO₂), by up to 3% with a higher cutoff and finer grids (9 centres), and by under 1% when relaxed further (10). In the first two of those tests, weaker couplings changed by up to 11% and 6%. All of those were at the Γ point. For five more centres in smaller cells of InGaZnO₄, In₂O₃ and ZnO, three of them at a mean-value point, the higher cutoff and finer grids changed none by over 4%. In narrower gaps the spin reaches further, and the errors are larger: for Se⁺ in Si, in PBEsol, 512 sites on a mesh changed the nearest Si's coupling by about 20%, and a weaker one by over a factor of two. Each PAW file was tested on a few small radicals or free ions, against all-electron X2C in PySCF in the same functional, with the coupling's operator by our own code. Each isotope below has VASP's error in a for the worst test with s-like spin, and for the worst with pure p or d spin, whose a comes from polarisation alone, where there was such a test. Those errors are percentages of the all-electron HSE06 value, and a positive one lies on the side away from zero. With p or d spin, much of r²SCAN's and PBEsol's difference from HSE06 in a is this error in the core's treatment, so b and the atoms' spins compare the functionals more fairly. The field gradients weren't tested in that way. Quadrupole couplings of B, Zn, Ga, Ge and In may be somewhat off. Searching 61 defects again, with three times the random moves, found a lower state at 7 of their 183 stable charges (4%).", "definitions": "Couplings are for H = S·A·I, with the state's whole spin S, and include the sign of the isotope's magnetic moment. The isotropic part a is the contact term. The axial part b is half of the dipolar principal value of largest size, so an axial tensor has a + 2b along its axis and a − b across it. At g = 2, 28.0 MHz splits a line by 1 mT. Vzz is the electric field gradient's principal value of largest size, and η is |Vxx − Vyy|/|Vzz|. In the methods other than HSE06, b and Vzz are from the principal values whose axes lie nearest to HSE06's. An atom's spin is the net spin, in electrons, of all the space that is nearer to it than to any other atom, so a vacancy's is shared among its neighbours. The parts by angular momentum are those within its PAW sphere, which misses much of a diffuse orbital and can take in some of a neighbour's. Places are in Å from the defect's middle. They and the axes are in the Cartesian frame of the primitive cell below. A small v is a vacancy.", "notes": ["The quadrupole coupling of Li may be somewhat too large. "], "structure_in_HSE06": {"in_words": "One Li lies on a 5-fold site of Zn, with 5 O at 1.95 to 2.39 Å.", "atoms_as_element_x_y_z_spin": ["Li 0.00 0.00 0.00 -0.01", "O -0.03 0.11 -1.94 0.03", "O 1.71 -0.81 0.46 0.00", "O -1.73 -0.90 0.32 0.00", "O 0.09 2.02 0.15 0.84", "O 0.07 0.22 2.38 0.02"]}, "spin_on_all_atoms_by_element": {"HSE06": {"Ga": -0.01, "In": 0.0, "Li": -0.01, "O": 1.02, "Zn": 0.0}, "DD-PBE0": {"Ga": -0.01, "In": 0.0, "Li": -0.01, "O": 1.02, "Zn": 0.0}, "r²SCAN": {"Ga": -0.02, "In": 0.0, "Li": -0.01, "O": 1.01, "Zn": 0.01}, "PBEsol": {"Ga": -0.01, "In": 0.0, "Li": 0.0, "O": 0.97, "Zn": 0.05}}, "isotopes": {"⁷Li": {"I": "3/2", "γ/2π_MHz/T": 16.548, "Q_barn": -0.04, "natural_abundance_percent": 92.41, "tests_on_radicals": {"with s-like spin": {"all_electron_a_in_HSE06_MHz": 385, "VASP's_error_percent": {"HSE06": -5, "r²SCAN": -7, "PBEsol": -4}}}}, "¹⁷O": {"I": "5/2", "γ/2π_MHz/T": -5.774, "Q_barn": -0.0256, "natural_abundance_percent": 0.038, "tests_on_radicals": {"with s-like spin": {"all_electron_a_in_HSE06_MHz": -275, "VASP's_error_percent": {"HSE06": 3, "r²SCAN": 15, "PBEsol": 6}}, "with pure p spin": {"all_electron_a_in_HSE06_MHz": -58.8, "VASP's_error_percent": {"HSE06": 5, "r²SCAN": 69, "PBEsol": 19}}, "VASP's_error_in_b_in_HSE06_percent": 2}}, "⁶⁹Ga": {"I": "3/2", "γ/2π_MHz/T": 10.248, "Q_barn": 0.171, "natural_abundance_percent": 60.108, "tests_on_radicals": {"with s-like spin": {"all_electron_a_in_HSE06_MHz": 1783, "VASP's_error_percent": {"HSE06": -1, "r²SCAN": -3, "PBEsol": 0}}, "with pure p spin": {"all_electron_a_in_HSE06_MHz": -310, "VASP's_error_percent": {"HSE06": 22, "r²SCAN": 31, "PBEsol": 5}}, "VASP's_error_in_b_in_HSE06_percent": -2}}, "¹¹⁵In": {"I": "9/2", "γ/2π_MHz/T": 9.386, "Q_barn": 0.77, "natural_abundance_percent": 95.71, "tests_on_radicals": {"with s-like spin": {"all_electron_a_in_HSE06_MHz": 3007, "VASP's_error_percent": {"HSE06": -3, "r²SCAN": 0, "PBEsol": 1}}, "with pure p spin": {"all_electron_a_in_HSE06_MHz": -489, "VASP's_error_percent": {"HSE06": -3, "r²SCAN": 2, "PBEsol": -2}}, "VASP's_error_in_b_in_HSE06_percent": 0}}, "⁶⁷Zn": {"I": "5/2", "γ/2π_MHz/T": 2.669, "Q_barn": 0.122, "natural_abundance_percent": 4.1, "tests_on_radicals": {"with s-like spin": {"all_electron_a_in_HSE06_MHz": 577, "VASP's_error_percent": {"HSE06": -2, "r²SCAN": -1, "PBEsol": 0}}, "VASP's_error_in_b_in_HSE06_percent": 3}}}, "about_the_shells": "No symmetry was imposed on the runs. The approximate point group has those of the crystal's operations that keep the nearby atoms within 0.07 Å (0.2 Å in a flexible network, if its bonds match), and the main spins and their couplings within 15%, in HSE06 or on a mesh if one was run. Spins and tensors are averaged over it, since the supercell and its k-point often have less symmetry than the defect. Where they split like nuclei by more than that, the group found is too low. A shell is the nuclei of one element that lie about as far from the defect's middle and whose principal values match within about 5% of the largest, by symmetry or by chance. Its values are their mean, and its place, neighbours and axis are those of one of them. Only the defect's own atoms, those with the most spin and the most strongly coupled are given, and none that lies nearly as close to the defect's image in the next cell. The values are for one frozen structure, whose spin can be gathered on fewer atoms than ESR finds. A real centre that hops or tunnels between like distortions shows their average, and one on another of the host's sites may differ.", "approximate_point_group": "C1", "shells": [{"nucleus": "⁷Li", "count": 1, "role": "the defect's own", "place_Å": "0.00 0.00 0.00", "from_the_nearest_atom_with_the_most_spin_Å": 2.03, "neighbours": "4 O at 1.95 to 2.03 Å", "spin_on_each_atom": {"HSE06": -0.005, "DD-PBE0": -0.005, "r²SCAN": -0.005, "PBEsol": -0.003}, "spin_in_its_sphere_in_HSE06": {"p": -0.001}, "isotropic_a_MHz": {"HSE06": -2.91, "DD-PBE0": -2.92, "PBEsol": -1.88}, "axial_b_MHz": {"HSE06": 2.53, "DD-PBE0": 2.53, "r²SCAN": 2.1, "PBEsol": 1.5}, "principal_values_in_HSE06_MHz": [-5.93, -4.94, 2.14], "axis_of_b_in_HSE06": "0.05 1.00 0.05", "quadrupole_coupling_eQVzz/h_MHz": {"HSE06": -0.13, "DD-PBE0": -0.13, "r²SCAN": -0.12, "PBEsol": -0.08}}, {"nucleus": "¹⁷O", "count": 1, "role": "the one with the most spin in HSE06", "place_Å": "0.09 2.02 0.15", "neighbours": "1 Ga at 1.91 Å, 1 Li at 2.03 Å and 1 Zn at 2.03 Å", "spin_on_each_atom": {"HSE06": 0.842, "DD-PBE0": 0.843, "r²SCAN": 0.734, "PBEsol": 0.537}, "spin_in_its_sphere_in_HSE06": {"s": 0.012, "p": 0.678}, "isotropic_a_MHz": {"HSE06": -50.6, "DD-PBE0": -49.9, "r²SCAN": -93.1, "PBEsol": -22.7}, "core's_part_of_a_in_HSE06_MHz": 109, "axial_b_MHz": {"HSE06": -127, "DD-PBE0": -127, "r²SCAN": -112, "PBEsol": -79.7}, "principal_values_in_HSE06_MHz": [-304, 77.2, 75.5], "axis_of_b_in_HSE06": "0.05 0.04 1.00", "quadrupole_coupling_eQVzz/h_MHz": {"HSE06": -13.7, "DD-PBE0": -13.8, "r²SCAN": -11.4, "PBEsol": -7.04}, "η_in_HSE06": 0.35}, {"nucleus": "⁶⁹Ga", "count": 1, "place_Å": "1.73 3.00 0.08", "from_the_nearest_atom_with_the_most_spin_Å": 1.91, "neighbours": "5 O at 1.87 to 2.12 Å", "spin_on_each_atom": {"HSE06": -0.011, "DD-PBE0": -0.011, "r²SCAN": -0.011, "PBEsol": -0.007}, "spin_in_its_sphere_in_HSE06": {"s": -0.005, "p": -0.01}, "isotropic_a_MHz": {"HSE06": -82.6, "DD-PBE0": -81.9, "r²SCAN": -79.5, "PBEsol": -68.5}, "axial_b_MHz": {"HSE06": -1.11, "DD-PBE0": -1.1, "r²SCAN": -1.34, "PBEsol": -0.9}, "principal_values_in_HSE06_MHz": [-84.8, -82.2, -80.7], "axis_of_b_in_HSE06": "0.84 0.42 -0.35", "quadrupole_coupling_eQVzz/h_MHz": {"HSE06": -12.7, "DD-PBE0": -12.8, "r²SCAN": -11.0, "PBEsol": -8.39}, "η_in_HSE06": 0.96}, {"nucleus": "⁶⁹Ga", "count": 1, "place_Å": "0.02 2.01 2.81", "from_the_nearest_atom_with_the_most_spin_Å": 2.66, "neighbours": "4 O at 1.84 to 1.87 Å", "spin_on_each_atom": {"HSE06": -0.004, "DD-PBE0": -0.004, "r²SCAN": -0.005, "PBEsol": -0.002}, "spin_in_its_sphere_in_HSE06": {"s": -0.002, "p": -0.004, "d": 0.001}, "isotropic_a_MHz": {"HSE06": -32.0, "DD-PBE0": -31.9, "r²SCAN": -31.8, "PBEsol": -20.6}, "axial_b_MHz": {"HSE06": -0.33, "DD-PBE0": -0.33, "r²SCAN": -0.38, "PBEsol": -0.04}, "principal_values_in_HSE06_MHz": [-32.7, -31.9, -31.5], "axis_of_b_in_HSE06": "-0.63 -0.33 0.71", "quadrupole_coupling_eQVzz/h_MHz": {"HSE06": 10.8, "DD-PBE0": 10.9, "r²SCAN": 10.5, "PBEsol": 10.4}, "η_in_HSE06": 0.63}, {"nucleus": "¹⁷O", "count": 1, "place_Å": "1.53 2.90 2.19", "from_the_nearest_atom_with_the_most_spin_Å": 2.64, "neighbours": "2 Ga at 1.86 to 2.12 Å and 2 Zn at 2.03 to 2.04 Å", "spin_on_each_atom": {"HSE06": 0.051, "DD-PBE0": 0.051, "r²SCAN": 0.064, "PBEsol": 0.063}, "spin_in_its_sphere_in_HSE06": {"s": 0.001, "p": 0.047}, "isotropic_a_MHz": {"HSE06": -5.7, "DD-PBE0": -5.62, "r²SCAN": -6.33, "PBEsol": -0.02}, "core's_part_of_a_in_HSE06_MHz": 8.0, "axial_b_MHz": {"HSE06": -9.71, "DD-PBE0": -9.67, "r²SCAN": -11.6, "PBEsol": -10.8}, "principal_values_in_HSE06_MHz": [-25.1, 4.12, 3.91], "axis_of_b_in_HSE06": "0.59 0.34 0.74", "quadrupole_coupling_eQVzz/h_MHz": {"HSE06": -2.72, "DD-PBE0": -2.72, "r²SCAN": -2.59, "PBEsol": -2.52}, "η_in_HSE06": 0.41}, {"nucleus": "¹⁷O", "count": 1, "place_Å": "-0.03 0.11 -1.94", "from_the_nearest_atom_with_the_most_spin_Å": 2.84, "neighbours": "1 Li at 1.95 Å and 3 In at 2.13 to 2.14 Å", "spin_on_each_atom": {"HSE06": 0.033, "DD-PBE0": 0.033, "r²SCAN": 0.051, "PBEsol": 0.052}, "spin_in_its_sphere_in_HSE06": {"s": 0.001, "p": 0.03}, "isotropic_a_MHz": {"HSE06": -6.04, "DD-PBE0": -6.04, "r²SCAN": -8.34, "PBEsol": -3.1}, "core's_part_of_a_in_HSE06_MHz": 4.94, "axial_b_MHz": {"HSE06": -6.11, "DD-PBE0": -6.05, "r²SCAN": -8.9, "PBEsol": -8.2}, "principal_values_in_HSE06_MHz": [-18.3, 0.2, -0.06], "axis_of_b_in_HSE06": "0.03 0.72 0.69", "quadrupole_coupling_eQVzz/h_MHz": {"HSE06": 2.72, "DD-PBE0": 2.73, "r²SCAN": 2.57, "PBEsol": 2.47}, "η_in_HSE06": 0.25}, {"nucleus": "¹¹⁵In", "count": 1, "place_Å": "0.00 1.99 -2.96", "from_the_nearest_atom_with_the_most_spin_Å": 3.11, "neighbours": "6 O at 2.14 to 2.26 Å", "spin_on_each_atom": {"HSE06": -0.003, "DD-PBE0": -0.003, "r²SCAN": -0.003, "PBEsol": -0.001}, "spin_in_its_sphere_in_HSE06": {"s": -0.001, "p": -0.002}, "isotropic_a_MHz": {"HSE06": -15.5, "DD-PBE0": -15.0, "r²SCAN": -15.2, "PBEsol": -17.7}, "axial_b_MHz": {"HSE06": -0.53, "DD-PBE0": -0.52, "r²SCAN": -0.43, "PBEsol": -0.25}, "principal_values_in_HSE06_MHz": [-16.5, -15.1, -14.8], "axis_of_b_in_HSE06": "0.22 -0.02 0.98", "quadrupole_coupling_eQVzz/h_MHz": {"HSE06": 209, "DD-PBE0": 209, "r²SCAN": 200, "PBEsol": 203}, "η_in_HSE06": 0.58}, {"nucleus": "⁶⁷Zn", "count": 1, "place_Å": "-1.70 2.97 0.03", "from_the_nearest_atom_with_the_most_spin_Å": 2.03, "neighbours": "4 O at 1.97 to 2.03 Å", "spin_on_each_atom": {"HSE06": -0.001, "DD-PBE0": -0.001, "r²SCAN": 0.004, "PBEsol": 0.013}, "spin_in_its_sphere_in_HSE06": {"s": -0.004, "p": -0.005, "d": 0.007}, "isotropic_a_MHz": {"HSE06": -13.9, "DD-PBE0": -13.8, "r²SCAN": -15.0, "PBEsol": -14.1}, "axial_b_MHz": {"HSE06": -0.76, "DD-PBE0": -0.76, "r²SCAN": -1.29, "PBEsol": -1.83}, "principal_values_in_HSE06_MHz": [-15.4, -13.3, -13.0], "axis_of_b_in_HSE06": "0.49 0.87 -0.06", "quadrupole_coupling_eQVzz/h_MHz": {"HSE06": 10.9, "DD-PBE0": 11.0, "r²SCAN": 9.93, "PBEsol": 7.8}, "η_in_HSE06": 0.41}], "agreement_between_methods": {"about": "Each is against HSE06. The overlap is 1 − Σ|s − s′|/Σ(|s| + |s′|) over all atoms, and is 1 where their spins are the same. The counts and the mean are over the shells above that have a principal value of 5 MHz or more in HSE06, and the mean is of the changes' sizes, in the principal value whose axis lies nearest to that of HSE06's largest. DD-PBE0 has nearly HSE06's share of exact exchange in this host, so their agreement is little test.", "DD-PBE0": {"overlap_of_the_atoms'_spins": 1.0, "shells_with_the_same_sign_of_a": "8 of 8", "same_strongest_shell": true, "mean_change_in_the_largest_principal_value_percent": 1}, "r²SCAN": {"overlap_of_the_atoms'_spins": 0.89, "shells_with_the_same_sign_of_a": "7 of 7", "same_strongest_shell": true, "mean_change_in_the_largest_principal_value_percent": 12}, "PBEsol": {"overlap_of_the_atoms'_spins": 0.7, "shells_with_the_same_sign_of_a": "8 of 8", "same_strongest_shell": true, "mean_change_in_the_largest_principal_value_percent": 22}}, "host_crystal": {"space_group": "P2/m", "primitive_cell_Å": ["6.6346 0.0248 0.0275", "-1.6479 2.8543 0.0000", "1.6985 0.9806 8.6074"], "supercell_matrix": [[-2, -3, 1], [0, 3, -1], [-1, -3, -1]], "nearest_image_Å": 13.2}, "run_times": ["a rough start in PBEsol or PBEsol+U, an HSE06 relaxation, and the couplings in HSE06 and then in the three other methods, in VASP (168 atoms): 6,557 s on 32 vCPUs (AMD EPYC)."]}